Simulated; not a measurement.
{"formula": "BiMgO(PO4)", "space_group": "P2_1/c", "property": "spin–orbit splittings at the band edges", "method": {"name": "r²SCAN with spin–orbit coupling", "program": "dft", "known_error": "In our tests on 11 semiconductors with no atom heavier than tellurium, r²SCAN's split-off energies were typically 5% under the measured ones (in Carrier and Wei, arXiv:cond-mat/0403409), while its gaps are usually too narrow, and its spin splittings have had only one test against measurement (Sakano et al., arXiv:1205.3005)."}, "notes": ["The bands, and so the gap, were made self-consistent with spin–orbit coupling, with no atom moved.", "The crystal has an inversion, which with time reversal keeps every level twofold, so no band's spins are split.", "Coordinates of k are in the reciprocal axes of the conventional cell.", "The remaining notes are on the crystal's structure and ground state.", "With spin–orbit coupling a gap in r²SCAN is usually too narrow, so it needn't be nearer the real one than the gap without."], "structure": {"cell": {"a": 5.245, "b": 11.228, "c": 7.515, "beta": 113.67}, "sites": [["Bi", "4e", 0.0754, 0.0977, 0.1897], ["Mg", "4e", 0.4426, 0.084, 0.8141], ["P", "4e", 0.199, 0.6515, 0.9781], ["O", "4e", 0.1185, 0.1711, 0.6142], ["O", "4e", 0.2389, 0.025, 0.9846], ["O", "4e", 0.28, 0.5793, 0.1669], ["O", "4e", 0.2958, 0.5827, 0.838], ["O", "4e", 0.3304, 0.7233, 0.5178]], "relaxed_in": "r²SCAN", "starting_structure": "a guess, made by putting other elements into another crystal's structure, and relaxing or resizing it with learned potentials"}, "values": {"r²SCAN_gap_without_the_coupling_eV": 4.54, "r²SCAN_gap_with_the_coupling_eV": 3.96, "valence_top_at": "near k = (0.54, 0, −0.17)", "conduction_bottom_at": "zone-boundary point k = (0.5, 0.5, −0.5)", "valence_spin_splitting_meV": 0, "valence_spin_splitting_coefficient_α_eV_Å": 0, "conduction_spin_splitting_meV": 0, "conduction_spin_splitting_coefficient_α_eV_Å": 0}, "ground_state": {"method": "r²SCAN", "program": "dft", "energy_above_hull_meV_per_atom": 0, "magnetic_order": "none"}, "notes_on_the_results": {"notes": ["Without the coupling, neither edge is a threefold level that lies clear of the other bands, so no split-off energy is given.", "The remaining notes are on the crystal's structure and ground state.", "Without spin–orbit coupling, a wide gap in r²SCAN of an oxide of Bi is typically within about 10% of the measured edge of absorption."]}, "run_times": {"this_property": ["r²SCAN+SOC single point with band energies (32 atoms, 24 k-points, with a search for the band edges over many further k-points): 28 s on 16 vCPUs (AMD EPYC)."]}}